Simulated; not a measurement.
{"formula": "SrLaMo2O8", "space_group": "I-4", "property": "altermagnetism and spin splitting", "method": {"name": "r²SCAN+U (U = 2.7 eV on Mo)", "program": "dft", "known_error": "Its classing of a given order agreed with a second analysis for all 137 antiferromagnets in our tests, so it is as sure as the calculated order and structure."}, "notes": ["These values belong to the calculated collinear order, which may well not be the real one, and another order would have others.", "The remaining notes are on the crystal's structure and ground state.", "The gap in r²SCAN+U may be too narrow, but a U on Mo or W can also open a gap in a crystal that is really a metal.", "r²SCAN+U can choose the wrong magnetic order, or give one to a crystal that really has none.", "A U can give moments to a compound with one d electron that really has none, as it does the metal SrVO₃, and VO₂, whose ions really pair."], "structure": {"cell": {"a": 5.398, "c": 11.857}, "sites": [["Sr", "2a", 0, 0, 0], ["La", "2c", 0, 0.5, 0.25], ["Mo", "2b", 0, 0, 0.5], ["Mo", "2d", 0, 0.5, 0.75], ["O", "8g", 0.1452, 0.2345, 0.4184], ["O", "8g", 0.1585, 0.7513, 0.8269]], "relaxed_in": "r²SCAN+U (U = 2.7 eV on Mo)", "starting_structure": "a calculated one from the Alexandria database"}, "values": {"is_altermagnet": false, "largest_spin_moment_within_a_sphere_μB": 0.45}, "ground_state": {"method": "r²SCAN+U", "program": "dft", "energy_above_hull_meV_per_atom": 30, "magnetic_order": "antiferromagnetic"}, "notes_on_the_results": {"notes": ["In the calculated order, spins are opposed in half of the Mo2–Mo2 pairs at 5.40 Å and in half at 7.05 Å. An element's sites are numbered as they come in the structure. The real crystal's pattern can be another.", "It isn't an altermagnet, since a translation takes one spin's atoms to the other's, which makes the two spins' bands the same at every k-point. None of the orders that were searched is one."]}}